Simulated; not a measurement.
{"material": "amorphous SiO₂/largely crystalline HfO₂ with an oxide layer of 50% Al and 50% Tc", "family": "dipole layers between amorphous silica and largely crystalline hafnia", "design": {"dopant": "Tc", "codopant": "Al", "share": 50}, "added_cations_1e14_per_cm2": {"Al": 3.63, "Tc": 3.63}, "method": "Learned potentials made this structure. NEP89 quenched the two films, and PET-MAD relaxed them, and then, with every mass set to 25 u, melted the middle of the stack at 5000 K, held it at 3200 K for 4.5 ps, cooled it to 1400 K in 9 ps and then to 100 K, and relaxed it. r²SCAN at 500 eV (PAW, Γ point, dipole correction) then relaxed it for up to 12 steps, towards 0.12 eV/Å. Atoms tagged 0 stayed where the potentials put them, and those tagged 2 moved as one body. The undoped stacks' and crystalline oxides' values were calculated beforehand in the DFT code, with the same PAW files. A threshold shift is the vacuum step of a blank, which is the same stack with a layer of HfO₂, less this stack's. In trials with Tc alone, no chain of bonds joined the silica to the hafnia in 8 of 11 cells. The shift of such a cell is that of two separate faces with the oxide between them, and not of a bonded gate stack.", "check_against_measurements": "This method missed its check: for six elements, differences between mean shifts were 0.32 V off, where 0.25 was allowed and predicting no change gives 0.44. That supports a large change's direction, and not its size. The other quantities are unchecked. Measured with Al alone, in other stacks: +40 mV for each 10¹⁴/cm² (Suarez-Segovia et al., IEEE Electron Device Letters), and +0.12 V for 0.56 nm of its oxide (Zheng et al., IEEE Transactions on Electron Devices, 2022). No measured shift was compared for Tc.", "limits": "There is no silicon channel, gate metal or fixed charge, and the layer was put at the interface by hand. The potentials have no explicit long-range electrostatics. PET-MAD's energies favour large dipoles more than r²SCAN's do, so it probably exaggerates differences between layers. The slab's free faces can set its gap. The melt's height is fixed by an assumed volume for each oxide, which the added thickness mostly repeats.", "note": "This is one small glass. Its step scatters from glass to glass by 0.6 to 1.2 V, depending on the layer, so only the mean of many is a prediction. A state's shares are as the DFT code divides it among the atoms, and another division would give other shares.", "zero_of_the_shifts": "The blank only adds HfO₂ to HfO₂, which should shift nothing, yet its vacuum step lies 0.26 ± 0.05 V from that of the stack with no layer, for an unknown cause. So the zero of these shifts is unsure by about that much, and those from the blank were mostly more negative than the measured ones.", "r2SCAN": {"vacuum_step_hafnia_less_silica_eV": -1.24, "slab_gap_eV": 1.265, "highest_filled_state_shares": {"O": 0.95, "Si": 0.0, "Hf": 0.05, "Tc": 0.0, "Al": 0.0}, "lowest_empty_state_shares": {"O": 0.47, "Si": 0.01, "Hf": 0.02, "Tc": 0.5, "Al": 0.0}, "threshold_shift_V": -0.037, "largest_force_left_eV_per_angstrom": 0.786, "dopants": {"Al": {"effective_coordination_number": 3.62, "oxygen_bond_angstrom": 1.749, "share_of_its_oxygens_on_Si": 0.53, "share_of_its_oxygens_on_Hf": 0.33}, "Tc": {"effective_coordination_number": 4.1, "oxygen_bond_angstrom": 1.743, "share_of_its_oxygens_on_Si": 0.11, "share_of_its_oxygens_on_Hf": 0.5}}, "Si_O_Si_bridges": 43, "oxygens_on_one_Si": 10, "O_O_bonds": 0}, "structure_from_the_learned_potentials": {"cell_angstrom": [10.5, 10.5, 31.0], "elements": "O O O O O O Si O Si Si Si O O O O O Si Si Si O O O O O O Si Si Si O O O Si O O O O Si O O O O Si O O O O Si Si O O Si Si O O Si O O O O O Si Si Si Si O O O Si O O O Si O O Hf O O Hf Hf Hf O O O Hf O O O O Hf O O O Hf O O Hf O O O O Hf O Hf O O Hf O O O O O O Hf Hf Hf O Hf Hf O O O Hf Hf O Hf O O O Hf O Hf O O O O O O O O Hf Hf O O Hf Tc O O Tc Al O O O O O O Tc Al O O O O Al Al O O O O O O O Tc O", "tags": "0100011001001011101011011001110111101000011011110111000011000001101010102222111211211221221221212221112212222111221111111222111212112121212222111111111111111111111111111111", "positions_angstrom": [[2.609, 7.785, 8.532], [9.301, 5.638, 11.533], [5.663, 5.964, 8.749], [4.306, 8.141, 6.584], [8.296, 1.01, 6.42], [7.146, 6.665, 12.562], [7.409, 10.448, 13.89], [8.242, 5.737, 7.744], [5.286, 4.387, 8.682], [8.918, 8.1, 14.859], [10.488, 8.053, 6.698], [6.395, 3.799, 7.673], [4.642, 2.383, 12.392], [2.153, 3.563, 5.964], [5.293, 3.673, 10.12], [1.442, 9.852, 9.484], [0.281, 4.902, 11.957], [8.825, 5.439, 6.257], [1.275, 8.235, 9.394], [3.838, 4.085, 8.021], [5.416, 0.516, 10.864], [3.405, 1.562, 15.145], [0.274, 1.742, 6.253], [5.326, 0.699, 16.685], [5.793, 0.418, 13.773], [6.728, 1.001, 6.75], [0.624, 3.317, 6.498], [3.529, 8.858, 13.461], [7.695, 6.874, 9.997], [9.899, 0.153, 10.927], [6.477, 1.127, 8.378], [6.034, 0.024, 9.472], [1.981, 8.459, 13.298], [7.435, 9.826, 9.951], [10.092, 3.608, 12.62], [6.797, 8.0, 7.768], [0.351, 3.368, 9.606], [1.538, 8.068, 6.18], [9.853, 0.628, 8.448], [2.889, 5.972, 6.508], [6.051, 10.086, 6.326], [0.842, 7.576, 12.641], [1.1, 1.943, 9.919], [4.785, 4.361, 5.604], [3.634, 10.303, 12.629], [1.028, 4.52, 10.564], [4.838, 0.806, 12.319], [0.368, 0.53, 9.696], [9.567, 6.902, 5.96], [9.278, 3.25, 9.984], [8.511, 9.888, 11.154], [8.242, 6.902, 11.476], [9.976, 4.324, 5.928], [4.895, 9.647, 8.648], [7.15, 6.618, 8.561], [6.222, 2.207, 5.767], [10.069, 7.846, 13.721], [0.961, 7.748, 10.956], [7.487, 4.775, 5.494], [0.604, 3.731, 8.052], [3.409, 4.463, 6.486], [5.507, 8.925, 7.33], [6.265, 3.812, 6.053], [5.482, 3.649, 11.738], [3.875, 9.216, 14.992], [0.049, 7.833, 8.349], [7.063, 3.412, 12.021], [2.859, 7.511, 6.948], [8.888, 8.381, 11.568], [9.984, 9.557, 6.348], [7.891, 0.239, 12.395], [9.77, 0.587, 6.841], [8.888, 3.649, 23.491], [1.895, 8.9, 23.498], [7.139, 10.314, 23.977], [3.639, 1.254, 25.506], [0.124, 4.347, 21.77], [3.504, 0.835, 20.275], [1.966, 3.607, 21.349], [5.39, 2.401, 25.079], [10.298, 10.449, 21.786], [2.124, 5.759, 16.922], [3.644, 8.945, 25.457], [0.279, 0.489, 19.949], [7.412, 4.131, 16.574], [1.892, 6.178, 23.689], [7.141, 6.505, 25.501], [0.31, 7.744, 21.454], [7.14, 5.064, 23.975], [1.891, 3.65, 23.494], [3.681, 2.389, 21.64], [5.393, 3.647, 23.492], [3.64, 10.313, 23.98], [7.14, 9.572, 21.747], [8.89, 8.898, 23.495], [9.0, 2.985, 18.186], [0.142, 6.505, 25.503], [5.389, 0.927, 23.691], [7.141, 1.255, 25.501], [5.263, 1.845, 19.719], [8.74, 3.459, 21.379], [2.21, 7.116, 19.426], [8.889, 2.402, 25.076], [3.642, 3.696, 25.451], [6.014, 5.867, 14.79], [1.893, 7.649, 25.081], [1.891, 0.928, 23.69], [0.14, 1.256, 25.504], [3.642, 6.503, 25.502], [3.55, 4.92, 21.869], [7.21, 2.273, 21.63], [5.573, 7.2, 20.222], [0.14, 10.315, 23.979], [3.641, 5.064, 23.975], [9.116, 8.732, 21.418], [8.116, 4.189, 19.48], [5.493, 3.188, 21.288], [7.05, 5.872, 19.887], [5.318, 4.679, 19.895], [1.676, 3.038, 16.671], [7.613, 8.889, 14.232], [5.391, 7.65, 25.077], [1.891, 2.401, 25.079], [0.14, 8.946, 25.454], [5.274, 8.897, 21.343], [7.789, 1.528, 18.031], [7.075, 9.225, 17.955], [8.89, 0.925, 23.689], [3.825, 6.091, 20.299], [5.389, 8.899, 23.492], [8.704, 8.262, 18.146], [9.407, 9.558, 19.51], [5.391, 6.176, 23.686], [3.867, 10.265, 21.914], [7.138, 8.947, 25.451], [4.876, 9.847, 19.609], [7.141, 3.698, 25.453], [10.443, 0.554, 17.667], [0.138, 3.697, 25.45], [0.14, 5.065, 23.976], [8.891, 7.65, 25.08], [8.891, 6.177, 23.689], [1.693, 1.94, 20.263], [6.169, 0.438, 18.387], [1.239, 5.861, 18.322], [0.082, 7.144, 18.072], [0.085, 4.539, 18.284], [9.8, 0.734, 16.026], [8.674, 3.627, 11.563], [3.009, 1.127, 18.088], [8.358, 7.359, 20.12], [4.285, 3.451, 17.145], [4.884, 4.956, 12.405], [4.52, 7.745, 12.911], [1.094, 5.973, 12.823], [6.844, 5.723, 16.336], [5.542, 6.378, 13.087], [7.273, 4.97, 21.767], [9.653, 2.247, 19.934], [5.445, 5.904, 17.265], [8.151, 0.769, 15.055], [4.598, 0.234, 15.235], [1.879, 8.269, 20.968], [2.269, 4.734, 19.617], [1.933, 9.825, 20.088], [3.468, 7.678, 21.509], [8.329, 6.746, 15.538], [0.525, 0.507, 14.939], [7.727, 6.435, 17.919], [9.664, 2.487, 16.199], [3.16, 2.265, 16.78], [9.402, 9.033, 16.149]]}, "structure_after_r2SCAN": {"cell_angstrom": [10.5, 10.5, 31.0], "elements": "O O O O O O Si O Si Si Si O O O O O Si Si Si O O O O O O Si Si Si O O O Si O O O O Si O O O O Si O O O O Si Si O O Si Si O O Si O O O O O Si Si Si Si O O O Si O O O Si O O Hf O O Hf Hf Hf O O O Hf O O O O Hf O O O Hf O O Hf O O O O Hf O Hf O O Hf O O O O O O Hf Hf Hf O Hf Hf O O O Hf Hf O Hf O O O Hf O Hf O O O O O O O O Hf Hf O O Hf Tc O O Tc Al O O O O O O Tc Al O O O O Al Al O O O O O O O Tc O", "tags": "0100011001001011101011011001110111101000011011110111000011000001101010102222111211211221221221212221112212222111221111111222111212112121212222111111111111111111111111111111", "positions_angstrom": [[2.609, 7.785, 8.532], [9.434, 5.722, 11.408], [5.663, 5.964, 8.749], [4.306, 8.141, 6.584], [8.296, 1.01, 6.42], [7.371, 6.585, 12.664], [7.569, 10.702, 13.773], [8.242, 5.737, 7.744], [5.286, 4.387, 8.682], [9.195, 8.383, 14.686], [10.488, 8.053, 6.698], [6.395, 3.799, 7.673], [4.698, 2.49, 12.398], [2.153, 3.563, 5.964], [5.307, 3.729, 10.144], [1.495, 9.888, 9.365], [0.353, 4.971, 11.928], [8.825, 5.439, 6.257], [1.296, 8.278, 9.351], [3.838, 4.085, 8.021], [5.45, 0.597, 10.844], [3.588, 1.636, 15.038], [0.274, 1.742, 6.253], [5.668, 1.032, 16.543], [5.933, 0.563, 13.71], [6.728, 1.001, 6.75], [0.624, 3.317, 6.498], [3.78, 8.945, 13.479], [7.634, 6.853, 10.027], [9.995, 0.108, 10.883], [6.477, 1.127, 8.378], [6.035, 0.033, 9.467], [2.307, 8.365, 13.26], [7.444, 9.838, 9.916], [10.127, 3.723, 12.644], [6.797, 8.0, 7.768], [0.407, 3.376, 9.611], [1.538, 8.068, 6.18], [9.853, 0.628, 8.448], [2.889, 5.972, 6.508], [6.051, 10.086, 6.326], [1.069, 7.652, 12.583], [1.155, 1.95, 9.891], [4.785, 4.361, 5.604], [3.74, 10.396, 12.661], [1.112, 4.513, 10.564], [4.914, 0.918, 12.306], [0.421, 0.546, 9.647], [9.567, 6.902, 5.96], [9.344, 3.25, 10.016], [8.557, 9.933, 11.081], [8.313, 6.924, 11.452], [9.976, 4.324, 5.928], [4.895, 9.647, 8.648], [7.15, 6.618, 8.561], [6.222, 2.207, 5.767], [10.32, 8.126, 13.549], [1.066, 7.846, 10.928], [7.487, 4.775, 5.494], [0.604, 3.731, 8.052], [3.409, 4.463, 6.486], [5.507, 8.925, 7.33], [6.265, 3.812, 6.053], [5.54, 3.756, 11.754], [4.102, 9.337, 15.013], [0.049, 7.833, 8.349], [7.118, 3.492, 12.016], [2.859, 7.511, 6.948], [8.87, 8.43, 11.531], [9.984, 9.557, 6.348], [7.981, 0.42, 12.248], [9.77, 0.587, 6.841], [9.358, 4.304, 23.236], [2.365, 9.555, 23.243], [7.609, 10.969, 23.721], [4.109, 1.909, 25.25], [0.579, 4.961, 21.51], [3.985, 1.469, 20.048], [2.426, 4.248, 21.097], [5.86, 3.056, 24.824], [10.785, 11.044, 21.6], [2.517, 6.197, 16.448], [4.114, 9.6, 25.201], [0.771, 1.067, 19.801], [7.9, 4.537, 16.446], [2.362, 6.833, 23.433], [7.611, 7.16, 25.246], [0.865, 8.381, 21.317], [7.61, 5.718, 23.72], [2.361, 4.305, 23.239], [4.175, 3.017, 21.382], [5.864, 4.302, 23.237], [4.11, 10.968, 23.725], [7.633, 10.147, 21.465], [9.36, 9.553, 23.24], [9.496, 3.635, 17.945], [0.612, 7.159, 25.248], [5.859, 1.581, 23.436], [7.611, 1.91, 25.246], [5.795, 2.454, 19.458], [9.194, 4.089, 21.131], [2.918, 7.607, 18.693], [9.36, 3.056, 24.821], [4.112, 4.351, 25.195], [6.113, 6.109, 14.899], [2.363, 8.304, 24.826], [2.361, 1.583, 23.435], [0.61, 1.911, 25.248], [4.112, 7.158, 25.246], [3.944, 5.584, 21.631], [7.715, 2.862, 21.431], [6.034, 7.803, 20.001], [0.611, 10.97, 23.724], [4.111, 5.718, 23.72], [9.604, 9.238, 21.172], [8.489, 4.716, 19.199], [6.0, 3.793, 21.073], [7.432, 6.457, 19.517], [5.722, 5.275, 19.736], [2.105, 3.564, 16.266], [7.848, 9.168, 14.146], [5.861, 8.305, 24.822], [2.361, 3.056, 24.824], [0.61, 9.601, 25.199], [5.76, 9.5, 21.077], [8.421, 1.996, 17.544], [7.576, 9.791, 17.896], [9.36, 1.58, 23.433], [4.243, 6.728, 20.026], [5.859, 9.553, 23.237], [9.216, 8.815, 17.951], [10.003, 10.078, 19.304], [5.861, 6.83, 23.431], [4.291, 10.84, 21.684], [7.608, 9.602, 25.196], [5.355, 10.488, 19.383], [7.611, 4.353, 25.198], [10.824, 1.027, 17.213], [0.608, 4.352, 25.195], [0.61, 5.72, 23.721], [9.361, 8.305, 24.824], [9.362, 6.832, 23.434], [2.142, 2.54, 20.084], [6.694, 1.026, 18.158], [1.773, 6.407, 17.924], [0.529, 7.602, 17.731], [0.602, 4.994, 17.98], [9.933, 1.407, 15.777], [8.734, 3.667, 11.572], [3.368, 1.769, 17.922], [8.838, 7.859, 19.902], [4.784, 3.816, 16.518], [5.0, 5.081, 12.448], [4.888, 7.955, 12.911], [1.185, 6.037, 12.782], [7.245, 6.101, 16.227], [5.725, 6.476, 13.128], [7.727, 5.563, 21.469], [10.081, 2.806, 19.655], [6.076, 6.313, 17.476], [8.266, 1.138, 14.896], [4.824, 0.362, 15.235], [2.393, 9.191, 21.359], [2.711, 5.312, 19.358], [2.411, 10.425, 20.026], [3.895, 8.296, 21.241], [8.571, 6.937, 15.156], [0.387, 0.891, 14.522], [8.317, 6.987, 17.595], [10.05, 3.111, 15.776], [3.524, 2.705, 16.468], [9.686, 9.259, 15.96]]}, "run_times": ["melt and quench of 2 cells with the learned potential PET-MAD, 64 runs (172 atoms): 3,551 to 6,414 s each on 4 vCPUs (AMD EPYC, Intel Xeon).", "r²SCAN relaxation, 128 runs (172 atoms): 168 to 1,793 s each on 16 vCPUs (AMD EPYC, Intel Xeon).", "HSE06 single point, 2 runs (172 atoms): 1,101 to 1,253 s each on 16 vCPUs (AMD EPYC, Intel Xeon)."]}